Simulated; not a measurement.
{"material": "amorphous Si₆₇Y₃₃ oxynitride with 29% N", "family": "silicate, aluminate and oxynitride glasses", "design": {"Al": 0, "Mg": 0, "Sr": 0, "La": 0, "Y": 33, "Sc": 0, "Ta": 0, "Ti": 0, "nitrogen": 29}, "nominal_atomic_percent": {"Si": 25.74, "Y": 12.68, "O": 43.72, "N": 17.86}, "method": "A learned potential (a NEP fitted to r²SCAN) cooled 16 melts of about 400 atoms from 4023 K at 7 K/ps in LAMMPS. Anions were kept from pairing in the melts, and any percentage of N in the name is of the anions. The densities and neighbours are the potential's, at 300 K, over the 16 that stayed amorphous. The mean coordination counts the anions around a cation, which lie within 2.1 Å of Si and 3 Å of Y, or 0.1 Å more for nitrogen. The neighbours are counted in the same way. The rest are means over small cells, which the potential quenched faster. r²SCAN in the DFT code relaxed the atoms without spin, in a cell whose volume the potential had set, and HSE06 was run on the result. A gap lies between a cell's highest filled and lowest empty levels at Γ, so tail and defect states count. The formation energy is from the elements' crystals and O₂ and N₂ molecules, with no correction. The quench is many orders of magnitude faster than any real melt's, and the glass has no hydrogen or pores, so a deposited film may be denser or lighter. This composition may crystallise, unmix or lose nitrogen when it is really melted.", "check_against_measurements": {"summary": "This method's density was compared with 56 measurements on bulk silicate, aluminate and oxynitride glasses, of which 23 were new after the potential's last refit. It was 4% low on average and 11% low at worst, in the only glass with Ta, and a change between two glasses was off by 3.7% (root mean square). Only one glass had Ti, and every one with nitrogen also had Mg, Sr, Sc, Y or La. The number density is the same quantity over the known mean mass, so it has the same errors. No deposited film was compared, and nor was any gap, formation energy or coordination number.", "properties": {"density": {"bar": "met", "least_change_taken_as_resolved": "8%"}, "number density": {"bar": "met", "least_change_taken_as_resolved": "8%"}}}, "density_g_per_cm3": {"mean": 3.556, "standard_error": 0.006}, "atoms_per_nm3": {"mean": 76.468, "standard_error": 0.137}, "mean_coordination": {"mean": 4.838, "standard_error": 0.011}, "formation_energy_ev_per_atom": {"mean": -2.62, "standard_error": 0.009}, "r2scan_gap_ev": {"mean": 3.574, "standard_error": 0.106}, "hse06_gap_ev": {"mean": 4.47, "standard_error": 0.101}, "each_glass_density_g_per_cm3": [3.613, 3.578, 3.56, 3.529, 3.561, 3.539, 3.568, 3.524, 3.575, 3.57, 3.547, 3.554, 3.526, 3.555, 3.575, 3.521], "neighbours": {"Si": {"O": {"number": 2.376, "distance_angstrom": 1.651}, "N": {"number": 1.631, "distance_angstrom": 1.724}}, "Y": {"O": {"number": 4.991, "distance_angstrom": 2.377}, "N": {"number": 1.531, "distance_angstrom": 2.509}}}, "small_cells": {"asked": 6, "relaxed": 6, "with_hse06": 6, "whose_relaxation_ended_early": 0, "with_crystalline_order": 0}, "run_times": ["a learned potential's quench at 7 K/ps in LAMMPS, 4 melts to a run, 4 runs (398 to 401 atoms): 3,495 to 5,015 s each on 4 vCPUs (AMD EPYC, Intel Xeon).", "a learned potential's quench of 6 small cells in LAMMPS (78 atoms): 282 s on 4 vCPUs (AMD EPYC).", "r²SCAN relaxation, 6 runs (78 to 81 atoms): 30 to 42 s each on 16 vCPUs (AMD EPYC, Intel Xeon).", "r²SCAN single point, 6 runs (78 to 81 atoms): 6 to 10 s each on 16 vCPUs (AMD EPYC, Intel Xeon).", "HSE06 single point, 6 runs (78 to 81 atoms): 12 to 32 s each on 16 vCPUs (AMD EPYC, Intel Xeon)."]}